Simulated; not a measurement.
{"formula": "Sr2FeTaO6", "space_group": "P2_1/c", "property": "electronic permittivity and Born charges", "method": {"name": "HSE06 perturbation theory, with the ions held, on the structure from r²SCAN+U (U = 2.5 eV on Fe), in its magnetic order", "program": "dft", "known_error": "In our tests of HSE06 on 15 magnetic insulators, beside four in which it gave no value or didn't finish, the electronic permittivity was typically 6% from the measured one, and no crystal's mean error was much over 10%, except in two compounds of Eu, whose values were 20 and 51% too high."}, "notes": ["The indices and the reflectance, at normal incidence, hold well below the gap and above the vibrations, and the polarisability is by Clausius and Mossotti's relation. A single permittivity is a mean over directions, and the single index and the reflectance follow from the mean electronic permittivity. The principal indices are listed lowest first, and the birefringence is their spread.", "Tensors have x along a and y in the plane of a and b, and a Born tensor is that of the atom at its site's listed position, with a row for each direction of the field. An element's sites are numbered in the structure's order.", "The structure's stability wasn't tested in HSE06.", "The values leave out spin–orbit coupling.", "The remaining notes are on the crystal's structure and ground state.", "In our tests on oxides, the gap in r²SCAN with a U missed measured ones by 0.5 eV on average, and was about as often too wide as too narrow.", "r²SCAN+U can choose the wrong magnetic order, or give one to a crystal that really has none."], "structure": {"cell": {"a": 5.634, "b": 5.613, "c": 9.724, "beta": 125.41}, "sites": [["Sr", "4e", 0.2473, 0.0087, 0.7497], ["Fe", "2a", 0, 0, 0], ["Ta", "2d", 0.5, 0, 0.5], ["O", "4e", 0.2141, 0.2343, 0.4748], ["O", "4e", 0.2408, 0.7386, 0.4746], ["O", "4e", 0.3012, 0.0034, 0.2525]], "relaxed_in": "r²SCAN+U (U = 2.5 eV on Fe)", "starting_structure": "a calculated one from the Materials Project"}, "values": {"electronic_permittivity": 4.51, "refractive_index": 2.12, "principal_refractive_indices": [2.119, 2.123, 2.129], "birefringence": 0.01, "reflectance_below_the_gap": 0.129, "electronic_polarisability_Å3_per_formula_unit": 16.1, "electronic_permittivity_tensor": [[4.52, 0, 0.01], [0, 4.49, 0], [0.01, 0, 4.51]], "born_charges_e": [{"site": "Sr", "mean": 2.52, "tensor": [[2.57, 0.06, 0.03], [0.06, 2.51, 0], [-0.02, 0.01, 2.5]]}, {"site": "Fe", "mean": 4.64, "tensor": [[4.66, 0.11, -0.28], [-0.09, 4.61, 0.01], [0.27, 0.02, 4.65]]}, {"site": "Ta", "mean": 7.15, "tensor": [[7.17, 0.12, 0.34], [-0.1, 7.09, -0.02], [-0.25, -0.02, 7.17]]}, {"site": "O1", "mean": -2.8, "tensor": [[-3.33, 1.37, -0.09], [1.4, -3.21, 0.09], [-0.08, 0.05, -1.88]]}, {"site": "O2", "mean": -2.81, "tensor": [[-3.21, -1.38, -0.09], [-1.39, -3.33, -0.12], [-0.08, -0.09, -1.88]]}, {"site": "O3", "mean": -2.81, "tensor": [[-1.94, 0, 0.13], [0.02, -1.83, 0.01], [0.17, 0.02, -4.65]]}]}, "ground_state": {"method": "r²SCAN+U", "program": "dft", "energy_above_hull_meV_per_atom": 0, "magnetic_order": "antiferromagnetic"}, "run_times": {"this_property": ["HSE06 single point (40 atoms, 12 k-points, spin-polarised): 60 s on 16 vCPUs (AMD EPYC).", "HSE06 DFPT permittivity and Born charges with their ground state (40 atoms, 12 k-points, spin-polarised): 21 min on 32 vCPUs (AMD EPYC).", "Together these used 11 vCPU-hours."]}}